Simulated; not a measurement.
{"formula": "Sc4Ti2N3S3", "space_group": "C2/c", "property": "orbital make-up of the electronic states", "method": {"name": "r²SCAN, with Löwdin's projections of the states", "program": "our DFT code", "known_error": "In our tests on 61 crystals, our DFT code and VASP agreed within 0.05 eV on a centre and 1 point on a share nine times in ten, but another choice of orbitals often changes a share by 10 to 60% of itself, and typically moves a centre by 0.1 eV, or by 0.3 for an early metal's d and 0.7 for a metal's p."}, "notes": ["Our DFT code projects the states on free atoms' orbitals, made orthogonal by Löwdin's method, and our own script averages over energy, so counts and shares are approximate.", "A shell's centre is the mean energy of the middle 80% of its filled states, over all its element's atoms, and its marks are the means around their 10% and 90% points. Its count includes its share of the bonds, so a formally empty shell has one too.", "What a shell has below the lowest energy that is counted, as in the 2s bands of N, O and F, is left out, so its count can be short.", "Energies are from the Fermi level, and states are counted down to −12 eV. A shell may have gaps between its marks, so its centre is a mean and needn't be a level. Weight in a distant band can pull a mark far out, and the centre too.", "Densities of states are of both spins, and are converged to about 5%, except beside narrow peaks and in dips. Those at the Fermi level are averaged over about 0.1 eV, so beside a steep edge they take in its tail.", "The rest of the states lies in shells that aren't named, such as most elements' outer s, or in no orbital, as between the atoms. Most metals' empty p shells aren't projected on, so their neighbours' counts and shares take in part of that weight.", "The d shell of Sc is wide enough to take in part of the neighbours' states, so its weight in the filled states and at the Fermi level can be too high."], "values": {"filled_shells": {"Sc 3d": {"electrons_per_atom": 1.7, "centre_eV": -3.37, "lower_mark_eV": -6.0, "upper_mark_eV": -0.3}, "Ti 3d": {"electrons_per_atom": 2.6, "centre_eV": -2.61, "lower_mark_eV": -5.6, "upper_mark_eV": -0.2}, "N 2p": {"electrons_per_atom": 4.2, "centre_eV": -4.5, "lower_mark_eV": -5.9, "upper_mark_eV": -3.7}, "S 3p": {"electrons_per_atom": 4.7, "centre_eV": -4.72, "lower_mark_eV": -6.5, "upper_mark_eV": -2.8}}, "states_at_the_fermi_level_per_eV_per_atom": 0.28, "mean_states_per_eV_per_atom_in_ranges_from_the_fermi_level": {"−1.5 to 0 eV": 0.28, "−0.3 to 0 eV": 0.43, "0 to 0.3 eV": 0.2, "0 to 1.5 eV": 0.4}, "shares_at_the_fermi_level_percent": {"Ti 3d": 52, "Sc 3d": 36, "N 2p": 4, "S 3p": 3, "the rest": 4}, "states_at_the_fermi_level_per_eV_per_atom_of_its_element": {"Sc 3d": 0.31, "Ti 3d": 0.89, "N 2p": 0.045, "S 3p": 0.038}}, "structure": {"cell": {"a": 9.872, "b": 5.711, "c": 11.983, "beta": 105.86}, "sites": [["Sc", "8f", 0.1175, 0.0818, 0.1023], ["Sc", "8f", 0.2151, 0.0835, 0.3977], ["Ti", "8f", 0.0516, 0.4176, 0.9082], ["N", "4c", 0.25, 0.25, 0], ["N", "8f", 0.0822, 0.2534, 0.4999], ["S", "4e", 0, 0.9007, 0.25], ["S", "8f", 0.159, 0.4236, 0.2495]], "relaxed_in": "r²SCAN", "starting_structure": "a calculated one from the Open Quantum Materials Database"}, "ground_state": {"method": "r²SCAN", "program": "our DFT code", "energy_above_hull_meV_per_atom": 90, "magnetic_order": "none"}, "notes_on_the_results": {"notes": ["Within 1.5 eV of the Fermi level the density of states, per eV and atom and averaged over about 0.1 eV, is highest (0.78) at the upper end of that range. Within 1.5 eV of the Fermi level it is lowest (0.014) at the lower end of that range."]}, "run_times": {"this_property": ["Our DFT code, r²SCAN single point with density of states (24 atoms, 147 k-points, 1,176-point k-mesh for the density of states): 55 s on 16 vCPUs (AMD EPYC)."]}}